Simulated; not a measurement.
{"material": "amorphous Nb₀.₉Dy₀.₁O₁.₇₅N₀.₄₄ on 4H-SiC", "family": "amorphous insulators on GaN and silicon carbide", "design": {"channel": "4H-SiC", "host": "Nb", "guest": "Dy", "share": 0.1, "nitrogen": 0.2}, "what": "band alignment of amorphous Nb₀.₉Dy₀.₁O₁.₇₅N₀.₄₄ on 4H-SiC(0001)", "method": "The line-up is the mean of 10 stacks in r²SCAN, and the insulator's edges are the median of 6 vibrating cells in dielectric-dependent PBE0. All were quenched with the learned potential PET-MAD. The channel's edges are HSE06's, with spin–orbit coupling. The code is our DFT code, but for the channel's lattice and spin–orbit shift and the permittivity, which are VASP's. The interfaces are abrupt, with no interlayer. A stack has a gap if r²SCAN gives it over 0.3 eV at its one k-point. The others are averaged in, and the barriers are unsound if they are the majority. The optical permittivity is from r²SCAN in VASP.", "check_against_measurements": {"summary": "Barriers for holes were compared with 18 photoemission values from three groups, mostly of simple oxides on GaN. A change of insulator within one group's values was 0.63 eV off, against 1.03 eV for predicting no change, but among the metal oxides alone it was hardly better than predicting no change. Barriers for electrons failed the same check (1.6 eV off, no better than no change), and oxynitrides, the interface's own dipole and the other properties are unchecked.", "properties": {"barrier for holes": {"bar": "missed, with an error in a change of 0.63 eV, where 0.5 was allowed and predicting no change gives 1.03", "least_change_taken_as_resolved": "0.65 eV"}}, "failed": {"barrier for electrons": "an error in a change of 1.63 eV, against a bar of 0.50 and 1.60 for predicting no change"}}, "known_limit": "Against 12 measured cases on GaN and SiC, ten of this method's conduction edges were within about 0.8 eV, as often high as low. MgO's was about 3 eV too low, and that of an oxide of Al and Ti 1.5 eV too high. So a change in the barrier for electrons between insulators was no better than predicting none. Where our DFT code holds a lanthanide's 4f shell in the core, it uses pslibrary's PAW files with an added f projector. That projector was set by agreement with VASP, so a repeat in VASP isn't wholly independent.", "caveats": ["The learned potential treated Dy as Y. DFT has Dy with its 4f shell in the core, so the edges leave out any 4f levels.", "By our own rule, a cell is partly crystallised if its cations' strongest Bragg peak is over half a perfect crystal's. Glassy ones have 0.15 to 0.4 of it, and some lie between.", "The hybrid's gaps of these glasses can miss those of real films by about 2 eV either way. Silica's is 9.9 eV against a measured 8.9 (Afanas'ev and Stesmans, 2000), and MgO's barriers on GaN are 2.3 eV for holes and 0.1 for electrons, against a measured 1.2 and 2.8 (Supardan and colleagues, 2019)."], "percent_of_stacks_with_a_gap": 100.0, "channel_gap_ev": 3.137, "values": {"electron_barrier_ev": -0.559, "hole_barrier_ev": 1.203, "insulator_gap_ev": 3.781}, "standard_errors_of_sampling": {"electron_barrier_ev": 0.123, "hole_barrier_ev": 0.102, "insulator_gap_ev": 0.108}, "partly_crystallised_but_counted_with_the_rest": {"stacks": "0 of 10", "cells_of_the_glass": "0 of 6"}, "definitions": "The barrier for holes is the channel's valence edge less the insulator's, and that for electrons is the insulator's conduction edge less the channel's. By our own rule, the glass's valence edge passes over one filled level for every 20 anions, which in oxides usually puts it 0.2 to 0.7 eV under the highest, and with nitrogen can put it further. Its conduction edge passes over up to as many empty levels that are spread over fewer than ten atoms.", "run_times": ["r²SCAN and HSE06 on the channel's crystal in our DFT code (8 atoms): 8 s on 16 vCPUs (Intel Xeon).", "melt, quench and vibrations of the glass with PET-MAD, 6 runs (102 atoms): 1,479 to 1,631 s each on 4 vCPUs (AMD EPYC).", "r²SCAN relaxation of the glass in our DFT code, 6 runs (102 atoms): 227 to 1,073 s each on 16 vCPUs (AMD EPYC, Intel Xeon).", "levels of the glass in our DFT code, once with HSE06 and twice with dielectric-dependent PBE0, 6 runs (102 atoms): 293 to 530 s each on 16 vCPUs (AMD EPYC, Intel Xeon).", "melt and quench of the insulator on the channel with PET-MAD, 10 runs (274 atoms): 668 to 3,452 s each on 16 vCPUs (AMD EPYC, Intel Xeon).", "r²SCAN relaxation of the stack in our DFT code, 10 runs (370 atoms): 207 to 444 s each on 16 vCPUs (AMD EPYC, Intel Xeon)."]}